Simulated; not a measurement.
{"formula": "Al3CrS6", "space_group": "R3", "property": "refractive index and optical absorption", "method": {"name": "r²SCAN by independent particles, moved to HSE06's gap, without excitons, local fields, phonons or spin–orbit coupling", "program": "dft", "known_error": "We have no test on magnets, and in our tests on 54 other crystals with direct gaps over 1.2 eV, it missed the refractive index measured below the gap by 3% on average."}, "notes": ["In a magnet one shift for all transitions is crude, and those within an ion's own shell, which colour many such crystals, are missing.", "HSE06 can open a false gap in a magnetic chalcogenide, pnictide or intermetallic compound of V, Cr, Fe, Co or Ni that is really a metal, or make a real gap far too wide: in one of our tests three times the measured one.", "The onsets share the error of HSE06's gap. In our tests on 44 magnetic insulators of 3d metals, HSE06 missed the measured gap, mostly an edge of absorption, by 0.7 eV on average, and was usually too wide.", "The remaining notes are on the crystal's structure and ground state.", "r²SCAN can choose the wrong magnetic order, or give one to a crystal that really has none."], "caution": "Some of these results are doubtful; see the notes after them.", "values": {"refractive_index_at_long_wavelengths": 2.59, "electronic_permittivity": 6.72, "refractive_index_at_589_nm": 2.76, "refractive_index_at_589_nm_by_polarisation": {"across c": 2.79, "along c": 2.69}, "birefringence_at_long_wavelengths": 0.071, "birefringence_at_589_nm": 0.098, "abbe_number": 11, "onset_of_direct_absorption_at_1_per_μm_eV": 3.05, "onset_above_band_gap_eV": 0.13, "onset_of_direct_absorption_at_10_per_μm_eV": 3.24, "direct_absorption_at_589_nm_per_μm": 0, "efficiency_of_an_ideal_solar_cell_0.5_μm_thick_by_direct_absorption_percent": 4.0}, "structure": {"cell": {"a": 6.009, "c": 16.947}, "sites": [["Al", "3a", 0, 0, 0], ["Al", "3a", 0, 0, 0.1782], ["Al", "3a", 0, 0, 0.4976], ["Cr", "3a", 0, 0, 0.8225], ["S", "9b", 0.0099, 0.3216, 0.0878], ["S", "9b", 0.0208, 0.6771, 0.5778]], "relaxed_in": "r²SCAN", "starting_structure": "a calculated one from the Alexandria database"}, "ground_state": {"method": "r²SCAN", "program": "dft", "energy_above_hull_meV_per_atom": 38, "magnetic_order": "antiferromagnetic"}, "notes_on_the_results": {"notes": ["Every transition is moved up by 0.70 eV, which makes the least direct gap 2.99 eV, as in HSE06. The band gap in HSE06 is 2.92 eV, and without phonons nothing is absorbed between the two.", "The transition across r²SCAN's least direct gap is weak: its Kane energy 2|p|²/m is 0.39 eV, as a mean over polarisations (0.49 across c and 0.17 along c). That is summed over the 2 transitions within about 0.03 eV of the lowest. The first transition at that point whose mean Kane energy is 1 eV or more lies 0.85 eV higher.", "The polarisations' onsets lie close together: their spread, from where one reaches 1 per μm to where all do, is 0.03 eV.", "Up to 10 eV, the mean ε₂, smoothed, has a peak of 10 at 8.4 eV.", "Sunlight (AM1.5G) offers 2.3 mA/cm² above the band gap of 2.92 eV, of which a film 500 nm thick on a mirror, with no reflection at its front, absorbs 1.7 by direct transitions. With only the radiative loss of a perfect absorber with that gap, a film's efficiency would be 4.0%.", "The order of its spins splits polarisations that the given structure makes alike, so the spread of the onsets is unsure, and the birefringence may owe something to that order.", "The remaining notes are on the crystal's structure and ground state.", "Without a U, the gap in r²SCAN of a compound with moments on an open d shell can be several times too narrow."]}, "run_times": {"this_property": ["HSE06 single point with band energies (20 atoms, 24 k-points, bands at 6 k-points, spin-polarised): 89 s on 16 vCPUs (AMD EPYC).", "r²SCAN single point with independent-particle optics, 2 runs (20 atoms, 108 k-points, spin-polarised): 69 s (1 k-point for the optics, 41 empty bands) and 35 min (81 empty bands) on 16 vCPUs (AMD EPYC).", "Together these used 10 vCPU-hours."]}}